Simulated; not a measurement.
{"material": "amorphous Ta₆₃La₃₇ oxide", "nominal_atomic_percent": {"La": 11.82, "O": 68.05, "Ta": 20.13}, "how_its_cells_were_made": "The learned potential PET-MAD-S 1.6 cooled 6 melts of about 100 atoms (starting temperature 4200 to 4500 K) at 93 to 98 K/ps, with its pressure corrected to DFT's, to 45% of their starting temperature, and then to 300 K in a few ps. VASP, in r²SCAN+rVV10 without spin, then relaxed each glass's atoms and volume at 0 K. Springs kept the hot anions from pairing. So fast a quench leaves more disorder than a real glass has, and the composition may really crystallise or unmix.", "cell": "Number 4 of 6. One cell's values scatter about the glass's.", "atoms_in_the_cell": {"La": 12, "O": 68, "Ta": 20}, "structure": {"method": "A learned potential's quench, last relaxed in r²SCAN+rVV10 by our DFT code.", "cubic_cell_side_angstrom": 11.349, "positions_angstrom": {"La": [[0.7, 8.76, 7.85], [0.85, 3.82, 10.71], [4.32, 9.74, 9.92], [10.29, 0.25, 5.33], [4.97, 9.29, 2.3], [6.71, 1.48, 6.1], [6.06, 5.08, 7.74], [2.91, 10.88, 5.53], [10.07, 0.32, 10.74], [8.11, 7.96, 4.48], [6.72, 4.1, 3.21], [1.38, 4.54, 3.41]], "O": [[4.01, 1.82, 1.08], [4.37, 3.53, 2.84], [9.09, 7.62, 1.98], [1.71, 3.62, 5.72], [11.13, 5.16, 1.25], [10.6, 8.96, 11.31], [2.21, 1.95, 3.12], [5.33, 10.82, 6.08], [4.11, 0.61, 9.85], [8.16, 3.14, 4.9], [1.68, 3.03, 8.45], [3.58, 11.09, 3.23], [11.03, 1.96, 6.99], [10.57, 1.28, 3.1], [5.02, 7.04, 6.45], [8.17, 0.29, 4.42], [8.24, 3.72, 7.49], [5.94, 4.27, 0.8], [7.86, 7.04, 11.18], [4.12, 5.54, 11.0], [10.6, 4.15, 8.82], [3.4, 8.71, 0.55], [7.73, 6.04, 6.35], [1.62, 8.46, 5.37], [3.4, 6.99, 2.82], [8.58, 1.69, 9.39], [7.34, 4.57, 9.91], [3.28, 5.33, 4.83], [6.52, 9.33, 0.31], [3.81, 3.96, 7.48], [11.31, 6.7, 3.62], [5.75, 0.17, 1.89], [5.59, 4.06, 5.5], [0.33, 2.34, 1.23], [0.87, 10.75, 3.85], [1.21, 8.7, 2.22], [6.2, 9.48, 8.47], [1.27, 5.89, 7.81], [8.62, 4.56, 1.76], [2.71, 0.97, 7.62], [8.52, 9.71, 9.93], [3.62, 9.28, 7.6], [7.27, 8.81, 6.42], [5.36, 7.08, 1.04], [0.52, 1.55, 9.98], [0.86, 10.85, 6.67], [6.19, 1.71, 3.64], [4.44, 8.79, 4.75], [5.74, 6.72, 9.41], [9.76, 3.21, 11.17], [4.0, 1.82, 5.07], [8.47, 11.23, 7.14], [1.79, 9.37, 9.89], [8.72, 10.59, 1.33], [10.65, 4.86, 6.1], [7.1, 9.62, 3.14], [8.77, 5.71, 4.07], [8.36, 1.84, 1.9], [9.72, 8.58, 7.59], [1.57, 7.05, 0.12], [0.99, 10.96, 0.92], [10.99, 10.88, 8.79], [2.56, 4.74, 1.33], [5.5, 2.24, 8.09], [10.17, 9.19, 4.58], [3.43, 3.19, 10.39], [10.52, 3.93, 3.36], [6.01, 6.54, 3.79]], "Ta": [[0.93, 0.76, 2.45], [6.28, 6.02, 11.01], [3.73, 3.61, 5.69], [4.42, 6.86, 4.6], [7.51, 0.15, 2.67], [0.76, 1.0, 8.13], [1.07, 8.98, 0.27], [9.89, 2.96, 1.83], [5.31, 9.06, 6.77], [8.23, 9.61, 7.96], [3.79, 2.09, 8.82], [8.85, 3.46, 9.41], [4.38, 1.42, 2.92], [0.48, 8.58, 3.94], [9.86, 5.94, 2.39], [4.13, 3.71, 0.81], [3.31, 6.76, 0.9], [8.83, 4.64, 5.82], [8.28, 8.9, 0.32], [0.69, 4.27, 7.32]]}}, "density": {"method": "The volume that VASP's r²SCAN+rVV10 gave after the learned potential's quench.", "known_error": "It was 4% from the measured density (root mean square) in 45 oxide glasses and dense films.", "g_per_cm3": 7.24}, "thermal_conductivity": {"method": "Calculated by the harmonic theory of Allen and Feldman, in r²SCAN+rVV10 without spin, by our plane-wave PAW DFT code. That relaxed the cell's atoms again at its volume, to 0.003 eV/Å, and found its force constants by perturbation theory, at 500 eV and Γ. They were interpolated to 4×4×4 wavevectors, with the long-ranged forces of the Born charges. A mode's diffusivity sums its couplings to the others by the heat flux, and we gave that sum's delta function a Gaussian's standard deviation of 1 meV, which is four spacings of the lower half of the modes. The modes have Bose–Einstein statistics, and the structure is frozen at every temperature. Anharmonicity, the long free paths of sound waves, any electrons' heat and a film's interfaces are left out.", "known_error": "It usually reads low, and it failed its check on films. For about 55 bulk oxide glasses at room temperature, it gave a median 0.8 of the measured value, and 0.65 to 1.1 for eight in ten. About a quarter of those were measured as diffusivities, which we multiplied by our own heat capacities. For 19 oxide and nitride films the median was 0.8 too, but that range was 0.5 to 1.6, and it predicted the changes between one laboratory's films no better than assuming none. In–Zn and In–Ga–Zn oxides read 0.45 to 0.75, and no oxide of Hf or Zr could be checked. Other temperatures are nearly unchecked, and the cold values can be much lower still, as Si₃N₄'s was at 100 K.", "at_300_k_w_per_m_k": 0.679, "along_x_y_and_z_at_300_k_w_per_m_k": [0.661, 0.661, 0.715], "by_temperature_w_per_m_k": {"100 K": 0.362, "150 K": 0.484, "200 K": 0.572, "250 K": 0.634, "300 K": 0.679, "400 K": 0.735, "500 K": 0.766, "600 K": 0.785}}, "dielectric_response": {"method": "Perturbation theory in r²SCAN+rVV10 by our DFT code, on a shifted 2×2×2 mesh, with the ions' part from the harmonic modes at Γ. One soft mode can dominate that part in a cell.", "known_error": "These weren't themselves checked against measurements. In 356 oxide cells both constants were a median 2% above those of a method in VASP, whose static constant erred by about 25% against measured oxides. That one was 1.6 to 1.8 times too high for five of nine films with much La or Zr, and only 0.4 to 0.6 of the four highest measured constants, those of Nb₂O₅, SrTa₂O₆, LaLuO₃ and a bismuth borate.", "electronic_dielectric_constant": 4.14, "static_dielectric_constant": 20.8, "mean_born_charges_e": {"La": 4.3, "O": -2.4, "Ta": 5.57}}, "run_times": ["r²SCAN+rVV10 relaxation, perturbation theory with a field and Allen–Feldman sums in our DFT code (100 atoms): 732 s on 16 vCPUs (AMD EPYC)."]}